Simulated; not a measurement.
{"step": "CH3N(CH2)CH2* → CH3N(CH)CH2* + H*", "face": "Ni(111)", "about": "Part of a network of reactions for the thermal atomic layer deposition of Ni on itself. The slab was cut from the crystal at rev-vdW-DF2's lattice (a = 3.497 Å), and is 6.1 Å thick, with its lowest 50% of atoms held. It's a magnet in rev-vdW-DF2, with up to 0.7 μB on an atom, and the learned potentials that proposed its structures take no spin. In rev-vdW-DF2's tests of this slab with Cl, CO and an adatom, a finer k-mesh than the energies' moved an energy of adsorption by up to 0.01 eV (0.8%), a wider cell (where the site was the same) by 0.007 eV (0.4%), and more held layers by 0.01 eV (0.6%), where the percentages are of those energies' mean size. r²SCAN+rVV10 makes the clean slab a stronger magnet than rev-vdW-DF2 does (0.81 μB an atom against 0.65), and can stand apart on it: counted from CH₄ and H₂, it puts a C atom 0.48 eV higher, against at most 0.13 on the pure metals without spin.", "method": "Plane-wave PAW DFT in our DFT code. rev-vdW-DF2 made the structures and vibrations, from starts that learned potentials proposed, and r²SCAN+rVV10, optB88-vdW and RPBE are single points on those structures. optB88-vdW is close kin to rev-vdW-DF2, so their agreement shows little, and RPBE has no dispersion, so it binds large fragments too weakly. A star marks what is adsorbed. Each fragment is alone in its cell on a clean face, where a film that grows is crowded and rough. Energies are electronic, with no zero-point energy unless they say so. The slab is Ni64, with its lowest 32 atoms held, in a cell of 0.85 nm² by 22.5 Å, with a dipole correction. Its k-mesh is 2×2 shifted for structures and 3×3 shifted for energies, which are extrapolated from a Gaussian smearing of 0.2 eV. Each energy had a search for lower electronic states. rev-vdW-DF2's also tested for a magnet, and the other methods have spin only where it found one. Wavenumbers are with the slab held still, so by the reduced mass the stretch of a bond to one of its atoms is too low, by up to about half where that atom is much the lighter. Reactants and products are each at their lowest found, and apart, from runs that aren't among those timed here. Atoms count as bonded within 1.22 times the sum of their covalent radii plus 0.1 Å, and hollows of different stacking aren't told apart.", "search": "The learned potential PET-MAD began 18 scans and 40 guesses with the bonds half made, and refined the lowest, which it also tried at 24 other places. Another learned potential climbed from 32 copies of the lowest tops. DFT tried 3 of the lowest paths, and a lower one may exist. Moves between sites and conformers are taken to be faster than the step. One calculator jumped between all these structures, which is the likely cause of any warning on its trajectory's energy.", "known_errors": ["Against 15 barriers of small molecules on Ru, Rh, Ir and NiAl, derived from measurements (three are those of functionals that match molecular beams, one of them RPBE), the mean absolute error was 0.41 eV (46% of the mean size) in rev-vdW-DF2, 0.50 (55%) in r²SCAN+rVV10, 0.35 (39%) in optB88-vdW and 0.16 (18%) in RPBE. On average rev-vdW-DF2 put the 7 from the gas 0.56 eV (77%) too low, the 5 splittings on the surface 0.29 eV (31%) too low and the 3 recombinations 0.28 eV (22%) too high. In rev-vdW-DF2, 29 differences between them of over 0.2 eV (0.87 on average) were 58% off, and 86% had the right sign. So rev-vdW-DF2 missed our pass mark (0.2 eV and 25%, with differences under 50% off and 85% right in sign). RPBE met it. Trends between faces are barely tested. No measured case had a halogen, a precursor or a large ligand, or was on Mo or a silicide.", "A random 162 steps were searched again on PET-MAD alone, about three times as hard and from another seed. In rev-vdW-DF2 its top was over 0.1 eV lower (about 14% of a typical barrier) in 24, and that much higher in 11. Only 10 of the lower ones were converged saddles that lead to the products, and those were at most 0.5 eV lower.", "As a test of the program alone, VASP made r²SCAN+rVV10 single points on the same structures for 1099 steps of smaller fragments without spin. Its barriers differed from our DFT code's by a mean 0.004 eV (0.6% of their mean size), and by at most 0.03."], "outcome": "The top is a saddle that was converged on DFT's forces, with a negative curvature along its mode. DFT relaxations from its two sides gave the structures before and after it. Those could stop at 0.05 eV/Å, so either may be a shelf and no true minimum.", "top_above_the_reactants_eV": {"rev-vdW-DF2": 0.53, "r²SCAN+rVV10": 0.56, "optB88-vdW": 0.6, "RPBE": 0.58, "range": "0.07 eV, 12% of their mean size (0.07 eV without RPBE)"}, "reaction_energy_eV": {"rev-vdW-DF2": -0.11, "r²SCAN+rVV10": -0.1, "optB88-vdW": -0.06, "RPBE": -0.08, "range": "0.05 eV, of values near zero (0.05 eV without RPBE)", "signs": "agree"}, "rates": {"about": "By transition-state theory, at kT/h over the highest in free energy of the top and the two sides, with no tunnelling, diffusion or count of equivalent paths. Where two fragments meet, a constant is per site, and is to be multiplied by both coverages. The adsorbate's atoms vibrate harmonically on a rigid slab, with imaginary modes and those under 50 cm⁻¹ raised to that, which understates the entropy of what is loosely bound.", "°C": [200, 300, 400], "forward": {"rev-vdW-DF2_zero_point_change_to_the_top_eV": -0.14, "rev-vdW-DF2_prefactor_over_the_top_at_300_°C_per_s": "8.9e+12", "log10_rate_constant_per_s": {"rev-vdW-DF2": [8.7, 9.5, 10.1], "r²SCAN+rVV10": [8.4, 9.3, 9.9], "optB88-vdW": [8.0, 8.9, 9.6], "RPBE": [8.1, 9.0, 9.7], "range": [0.7, 0.6, 0.5], "range_without_RPBE": [0.7, 0.6, 0.5]}}, "backward": {"rev-vdW-DF2_zero_point_change_to_the_top_eV": -0.02, "rev-vdW-DF2_prefactor_over_the_top_at_300_°C_per_s": "1.2e+13", "log10_rate_constant_per_s": {"rev-vdW-DF2": [6.4, 7.6, 8.5], "r²SCAN+rVV10": [6.3, 7.5, 8.4], "optB88-vdW": [6.3, 7.5, 8.4], "RPBE": [6.2, 7.5, 8.3], "range": [0.2, 0.1, 0.2], "range_without_RPBE": [0.1, 0.1, 0.1]}}}, "in_rev-vdW-DF2": {"apart": {"CH3N(CH2)CH2*": "C to 2 Ni; N to 1 Ni; C to 1 Ni", "CH3N(CH)CH2*": "C to 3 Ni; N to 1 Ni; C to 1 Ni", "H*": "H to 3 Ni"}, "along_the_path": {"before": {"eV_against_the_top_on_the_structures_mesh": -0.53, "parting_C5–H6_Å": 1.11, "bonded": "C to 1 Ni; N to 1 Ni; C to 2 Ni"}, "top": {"eV_against_the_top_on_the_structures_mesh": 0.0, "parting_C5–H6_Å": 1.69, "bonded": "C to 1 Ni; N to 1 Ni; C to 3 Ni; H to 1 Ni"}, "after": {"eV_against_the_top_on_the_structures_mesh": -0.6, "parting_C5–H6_Å": 2.85, "bonded": "C to 1 Ni; N to 1 Ni; C to 3 Ni; H to 3 Ni"}}, "at_the_top": {"bonds_to_the_slab_Å": {"C1–Ni(s)": [1.94], "N4–Ni(s)": [1.99], "C5–Ni(s)": [1.88, 2.03, 2.18], "H6–Ni(s)": [1.5]}, "own_bonds_Å": {"C1–N4": 1.46, "N4–C5": 1.43, "N4–C8": 1.47}, "bader_charge_e": -0.36, "bader_charges_e": {"C1": 0.15, "N4": -1.0, "C5": 0.03, "C8": 0.31}, "work_function_eV": {"clean": 5.33, "with_it": 4.05}, "d_band_centre_of_the_bonded_atoms_when_clean_eV": -1.46, "moment_of_the_cell_μB": {"clean": 41.45, "with_it": 39.72}, "largest_move_of_a_slab_atom_Å": 0.13, "wavenumbers_cm-1": "842i 99 117 149 212 262 296 343 390 458 525 585 617 762 808 959 1048 1049 1088 1138 1224 1252 1382 1407 1431 1434 1812 2879 2905 2924 3006 3012 3040", "structure_Å": "C1 0.00 0.00 1.94; H2 -0.81 0.57 2.42; H3 0.97 0.19 2.43; N4 -0.35 -1.42 1.99; C5 0.61 -2.35 1.47; H6 2.18 -1.71 1.51; H7 0.79 -3.18 2.18; C8 -1.19 -1.86 3.11; H9 -0.63 -1.77 4.06; H10 -1.49 -2.90 2.94; H11 -2.09 -1.23 3.14; Ni(s) 0.34 0.52 0.10; Ni(s) -0.92 -1.65 0.10; Ni(s) 1.69 -1.66 0.09; Ni(s) 0.35 -3.78 0.06"}}, "run_times": ["a search for a fragment's poses with the learned potential PET-MAD (75 atoms): 702 s on 16 vCPUs (Intel Xeon).", "a search for a step's saddles with the learned potential PET-MAD (75 atoms): 1,246 s on 16 vCPUs (Intel Xeon).", "rev-vdW-DF2 search for a saddle and its ends in our DFT code, with the learned potential PET-MAD choosing the steps (75 atoms): 1,959 s on 16 vCPUs (Intel Xeon).", "rev-vdW-DF2 relaxation of a slab in our DFT code (64 atoms): 78 s on 16 vCPUs (AMD EPYC).", "rev-vdW-DF2 single point on a slab in our DFT code, with a search for lower electronic states, 3 runs (64 to 75 atoms): 145 to 168 s each on 16 vCPUs (AMD EPYC, Intel Xeon).", "r²SCAN+rVV10 single point on a slab in our DFT code, with a search for lower electronic states, 2 runs (64 to 75 atoms): 434 to 550 s each on 16 vCPUs (AMD EPYC, Intel Xeon).", "optB88-vdW single point on a slab in our DFT code, with a search for lower electronic states, 2 runs (64 to 75 atoms): 158 to 236 s each on 16 vCPUs (AMD EPYC).", "RPBE single point on a slab in our DFT code, with a search for lower electronic states, 2 runs (64 to 75 atoms): 206 to 316 s each on 16 vCPUs (Intel Xeon).", "searches for saddles and their ends with a learned potential, and not DFT (75 atoms): 16 s on one shared H100.", "rev-vdW-DF2 force constants of an adsorbate by finite differences in our DFT code, 2 runs (75 atoms): 879 to 1,804 s each on 16 vCPUs (Intel Xeon)."]}